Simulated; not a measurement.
{"formula": "MoZnGa2", "space_group": "I4/mmm", "property": "orbital make-up of the electronic states", "method": {"name": "r²SCAN, with Löwdin's projections of the states", "program": "our DFT code", "known_error": "In our tests on 61 crystals, our DFT code and VASP agreed within 0.05 eV on a centre and 1 point on a share nine times in ten, but another choice of orbitals often changes a share by 10 to 60% of itself, and typically moves a centre by 0.1 eV, or by 0.3 for an early metal's d and 0.7 for a metal's p."}, "notes": ["Our DFT code projects the states on free atoms' orbitals, made orthogonal by Löwdin's method, and our own script averages over energy, so counts and shares are approximate.", "A shell's centre is the mean energy of the middle 80% of its filled states, over all its element's atoms, and its marks are the means around their 10% and 90% points. Its count includes its share of the bonds, so a formally empty shell has one too.", "In our tests against measurement (in arXiv:1505.05245 and arXiv:2007.11150), r²SCAN put the d states of Zn and Cd 1.6 to 3.2 eV too high.", "Energies are from the Fermi level, and states are counted down to −17 eV. A shell may have gaps between its marks, so its centre is a mean and needn't be a level. Weight in a distant band can pull a mark far out, and the centre too.", "Densities of states are of both spins, and are converged to about 5%, except beside narrow peaks and in dips. Those at the Fermi level are averaged over about 0.1 eV, so beside a steep edge they take in its tail.", "The rest of the states lies in shells that aren't named, such as most elements' outer s, or in no orbital, as between the atoms. Most metals' empty p shells aren't projected on, so their neighbours' counts and shares take in part of that weight."], "structure": {"cell": {"a": 3.738, "c": 8.341}, "sites": [["Mo", "2a", 0, 0, 0], ["Zn", "2b", 0, 0, 0.5], ["Ga", "4d", 0, 0.5, 0.25]], "relaxed_in": "r²SCAN", "starting_structure": "a guess, made by putting other elements into another crystal's structure, and relaxing or resizing it with learned potentials"}, "values": {"filled_shells": {"Mo 4d": {"electrons_per_atom": 5.8, "centre_eV": -2.25, "lower_mark_eV": -5.9, "upper_mark_eV": -0.8}, "Zn 3d": {"electrons_per_atom": 9.9, "centre_eV": -7.67, "lower_mark_eV": -8.0, "upper_mark_eV": -7.1}, "Ga 4s": {"electrons_per_atom": 1.0, "centre_eV": -7.29, "lower_mark_eV": -10.7, "upper_mark_eV": -3.3}, "Ga 4p": {"electrons_per_atom": 2.4, "centre_eV": -4.25, "lower_mark_eV": -9.0, "upper_mark_eV": -1.4}}, "states_at_the_fermi_level_per_eV_per_atom": 0.087, "mean_states_per_eV_per_atom_in_ranges_from_the_fermi_level": {"−1.5 to 0 eV": 0.41, "−0.3 to 0 eV": 0.094, "0 to 0.3 eV": 0.098, "0 to 1.5 eV": 0.41}, "shares_at_the_fermi_level_percent": {"Mo 4d": 78, "Ga 4p": 15, "Zn 3d": 3, "Ga 4s": 1, "the rest": 4}, "states_at_the_fermi_level_per_eV_per_atom_of_its_element": {"Mo 4d": 0.27, "Zn 3d": 0.009, "Ga 4s": 0.001, "Ga 4p": 0.026}}, "ground_state": {"method": "r²SCAN", "program": "our DFT code", "energy_above_hull_meV_per_atom": 2, "magnetic_order": "none"}, "notes_on_the_results": {"notes": ["Within 1.5 eV of the Fermi level the density of states, per eV and atom and averaged over about 0.1 eV, is highest (1.03) at the lower end of that range. Within 1.5 eV of the Fermi level it is lowest (0.087) at −0.05 eV."]}, "run_times": {"this_property": ["Our DFT code, r²SCAN single point with density of states (4 atoms, 10×10×10 k-mesh, 19×19×19 k-mesh for the density of states): 25 s on 4 vCPUs (AMD EPYC)."]}}